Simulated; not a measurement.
{"formula": "CsPbCrCl6", "space_group": "P312", "property": "magnetocrystalline anisotropy and orbital moments", "method": {"name": "r²SCAN with spin–orbit coupling, in the projected form, by second variation", "program": "dft", "known_error": "On insulators with first-row d³ or high-spin d⁵ ions in our tests, it missed the measured anisotropy by up to 0.35 meV per magnetic atom. On eight of those in the DFT code, second variation missed by up to 0.13 meV, which was half of that crystal's measured value, and gave the wrong sign for one with a tiny anisotropy. r²SCAN has no unique form for spins that can tilt. On 60 random magnets with small cells, in the DFT code but with older PAW data and coarser k-meshes, the spin–orbit part in its multicollinear form, which we trust less, differed from the projected form's by a median of 21%, and had the other sign for 6. In the projected form, second variation came within 10% of self-consistent runs for 56 of the 58 of those that had both."}, "notes": ["These values belong to the calculated collinear order, which may well not be the real one, and another order would have others.", "Spin–orbit coupling is added to the collinear state by second variation. In r²SCAN the spin moments within atomic spheres are Cr ±2.70 μB. This calculation leaves out the U, so its moments and gap differ from the ground state's. Without spin–orbit coupling, and on a rough k-mesh, the gap is about 2.5 eV.", "With so heavy an element, second variation can be a third off a self-consistent result.", "The anisotropy is for 0 K, and includes the dipolar energy. We haven't tested the orbital moments against measurements.", "The remaining notes are on the crystal's structure and ground state.", "In our tests on five chlorides and bromides, the gap in r²SCAN with a U was up to 1.5 eV too narrow.", "r²SCAN+U+rVV10 can choose the wrong magnetic order, or give one to a crystal that really has none."], "structure": {"cell": {"a": 6.936, "c": 7.329}, "sites": [["Cs", "1a", 0, 0, 0], ["Pb", "1d", "1/3", "2/3", 0.5], ["Cr", "1f", "2/3", "1/3", 0.5], ["Cl", "6l", 0.3938, 0.0552, 0.6909]], "relaxed_in": "r²SCAN+U+rVV10 (U = 1 eV on Cr)", "starting_structure": "a calculated one from the Alexandria database"}, "values": {"anisotropy_constant_MJ_per_m3": 0.011, "anisotropy_energy_meV_per_magnetic_atom": 0.021, "easy_axis": "[0.09 0 1]", "hard_axis": "[1 0 −0.08]", "direction_is_clear_of_the_known_error": false, "orbital_moments_μB": {"spins along [0.09 0 1]": {"Cr": -0.02}, "spins along [120]": {"Cr": -0.02}}}, "ground_state": {"method": "r²SCAN+U+rVV10", "program": "dft", "energy_above_hull_meV_per_atom": 86, "magnetic_order": "antiferromagnetic"}, "notes_on_the_results": {"notes": ["In the calculated order, spins are opposed in 2/3 of the Cr–Cr pairs at 6.94 Å and in all at 7.33 Å. The real crystal's pattern can be another.", "The easiest direction comes out as [0.09 0 1]. Spins along [120] cost 0.0207 meV per magnetic atom more, and along [1 0 −0.08], the hardest, 0.0215. The barrier between the first two is K = 0.0109 MJ/m³. K is less than semilocal functionals usually miss by in an insulator, so which direction is easier isn't settled. The order has less symmetry than the crystal, and this is for the domain whose spins are reversed by the shortest step along [110] and kept by that along a.", "In meV per magnetic atom, the energy along [120] less that along [0.09 0 1] is made of +0.0184 from spin–orbit coupling in second variation and +0.0023 from the dipolar fields between the atoms (without a sample's shape). Half the change in each element's spin–orbit energy is Cs −0.0002, Pb +0.0242, Cr −0.0040, Cl +0.0026. That splits what two elements cause together equally between them, and would add up to the first part if second order were exact.", "Orbital moments are means over a site's atoms, projected on orthogonalised (Löwdin) atomic orbitals, in second variation, and positive where parallel to the atom's spin.", "The dipolar part is summed over the spin density of the run without spin–orbit coupling. It leaves out each atom's field on itself, taking an atom to be all the points that lie nearest to it. With touching spheres as the atoms, it would be +0.0016 meV per magnetic atom, in place of +0.0023.", "In its projected form, r²SCAN sees the spin density only along the direction that is being tested, so a tilt of the spins away from that direction has no exchange field.", "The finest k-mesh has 144 points, with a smearing of 0.05 eV. The directions are compared by their free energies at that smearing. The PAW data and the cutoff, of 528 eV, are the defaults of the DFT code."]}, "run_times": {"this_property": ["r²SCAN single point (18 atoms, 18 k-points, spin-polarised): 40 s on 8 vCPUs (Intel Xeon).", "NumPy and SciPy, dipolar sum over the spin density: 28 s on 8 vCPUs (Intel Xeon).", "r²SCAN single point with force-theorem magnetic anisotropy, continued from the converged state, 2 runs (18 atoms, 18 k-points, spin-polarised): 1.7 min and 4.9 min (144-point k-mesh for the non-self-consistent bands) on 8 vCPUs (Intel Xeon).", "Together these used 62 vCPU-minutes."]}}